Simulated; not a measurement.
{"defect": "a vacancy of Si", "place": "4.6 Å into the Si from interface 2, the lower (001) face of Si under HfSiO₄", "stack": "HfSiO₄ on Si(001)", "series": ["the Si vacancy in a stack of HfSiO₄ on Si(001), by its depth at interface 2, the lower (001) face of Si under HfSiO₄"], "model": "The clean cell has 234 atoms and is 10.9 × 10.9 Å in the plane. It repeats 17 Å of Si and 16 Å of amorphous HfSiO₄, with no vacuum. The cell is a periodic stack of 17 Å of Si(001), at its own r²SCAN lattice in the plane, and 16 Å of amorphous HfSiO₄, of about 5.5 g/cm³. The channel's two faces have 24 Si–O and 4 Si–H bonds, and 2 Si–Si between their own atoms. The film has just enough oxygen to close every shell. The learned potentials NEP89 and PET-MAD melted the film and cooled it over about 160 ps, with restraints that kept the faces' chosen bonds, the layers and a small dipole, and kept it from crystallising. It was chosen from several such quenches for a clean gap and a weak field in the channel, in r²SCAN. r²SCAN made and undid 24 defects in it, to let it settle, and relaxed its atoms and its period. A real interface has many local structures, and this is only one model.", "method": "Plane-wave PAW DFT in our DFT code, with waves that fade out about a cutoff of 510 eV and end at 561, the one k-point (¼, ¼, ¼) and 0.01 eV of Gaussian smearing. The meta-GGA r²SCAN and the screened hybrid HSE06 each relaxed all the atoms, at a fixed lattice. The learned potential PET-MAD, which knows no charge, relaxed 64 starts near this site and proposed 30 forms. Rough neutral single points, and then the relaxed states' orbitals, suggested which charges could be stable with the Fermi level between about -0.2 and 1.4 eV on HSE06's scale below. No charge past ±4 was tried, nor past ±2 in a cell that differs from the clean one only by an O atom or an added H. r²SCAN relaxed the likeliest forms, and some that were built by rule, with the charge +4, +3, +2, +1, 0, −1, −2, −3 or −4. In each charge that it held, it also relaxed any new form among the lowest two that another learned potential found from those forms and 32 or more distortions. That search had two rounds, whose starts and forms are counted together, repeats included. The second had more and other distortions, and handed up to twice as many forms to r²SCAN. HSE06 relaxed the lowest of them and further starts, with the charge +2, +1, 0, −1 or −2. Each charge's lowest state was then solved again, in every functional, with a free spin and a search for lower electronic states. A charge counts only if it stays at the defect. Its periodic images are removed by this study's own solution of Komsa and Pasquarello's model, with a Gaussian charge and a fitted dipole between layers of calculated permittivity, lined up at the far atoms. As a check, HSE06 relaxed each state again in a cell of twice the area, without that search. A layer's band edges are calculated apart, in the same functional on a k-mesh, and lined up by the potential at its inner atoms. They are the bulk material's, and lack a thin layer's confinement, though a monolayer's are those of the lone sheet. A crystal's have r²SCAN's shift from spin–orbit coupling, which nothing else has, and a glass's lie in the tails of its bands. No energy has vibrations or temperature.", "known_errors": "Against 10 measured levels of dangling bonds at Si and SiC under SiO₂, HSE06 was 0.58 eV off on average (28% of the gap). That failed our check, as it did no better between like cases than predicting no change. On Si its +1/0 levels were on average 0.31 eV too low (28%), and its 0/−1 levels 0.13 eV too high (12%). On SiC those of a C adatom over a second-layer C, which may not be the measured centre, were 2.01 eV too high (62%). Against 46 measured levels of main-group defects in bulk crystals, placed in the middle of such stacks' channels, HSE06 gave a value for 43, and was 0.13 eV off on average (7% of the gap). That missed our marks, but beat predicting no change between like cases. Against 24 measured levels of transition metals placed likewise, HSE06 was 0.18 eV off on average (13% of the gap). That passed our check. Against 9 measured levels in insulators, which are less surely assigned, HSE06 gave a value for 7, and was 0.54 eV off on average (8% of the insulator's calculated gap), mostly too low. That missed our marks, but beat predicting no change between like cases. Against 36 measured valence offsets at insulators, HSE06 was 0.73 eV off on average (36% of their size), mostly too low. That missed our marks, but beat predicting no change between like cases. HSE06's isotropic hyperfine couplings were a median of 22% from 9 measured ones. That missed our marks, but beat predicting no change between like cases. A 4×4 k-mesh moved r²SCAN's formation energies of seven defects by up to 0.03 eV (about 1%) in a stack on Si that is 12 Å wide, and a Si vacancy's by 0.18 eV (about 5%) in one of 11 Å. The search for forms had one round unless the method says two, and it can miss a lower one, above all in a glass. After one round, a harder search put some charge over 0.1 eV lower in r²SCAN in 18 of 70 random defects, by 0.55 eV on average (19% of those formation energies) and up to 1.3. After two, a third round did so in 8 of 50 others, by 0.47 eV on average (23% of those formation energies) and up to 1.0. A state with fewer than two unpaired electrons had our DFT code's light search for lower electronic states, and its standard one lowered none of 180 such states. In 139 defects, VASP's r²SCAN levels on the same structures differed by 0.02 eV on average (0.8% of the first layer's HSE06 gap).", "notes": ["In r²SCAN charge +2 lies 0.20 eV lower, by its relaxation alone, once the defect has moved to a site nearby, which isn't counted here.", "In r²SCAN charge +1 lies 0.38 eV lower, by its relaxation alone, once the defect has moved to a site nearby, which isn't counted here.", "In r²SCAN charge −1 lies 0.32 eV lower, by its relaxation alone, once the defect has moved to a site nearby, which isn't counted here.", "In r²SCAN charge −2 lies 0.65 eV lower, by its relaxation alone, once the defect has moved to a site nearby, which isn't counted here.", "A cell of twice the area moves HSE06's energy of charge −2 by -0.76 eV, so the values aren't converged to better than that.", "In a cell of twice the area, charge −2 relaxed to other bonds, which is part of its change there.", "At a level outside the gap of Si, one of the two charges would in time give its carrier to those bands. It stays at the defect here, since this thin cell's gap is wider or its own atoms hold it."], "conventions": "Edges, levels and orbitals count from each functional's own valence edge of Si, where that layer comes nearest to the defect. A formation energy has the Fermi level there, and exchanges atoms with Si. A solid element has its r²SCAN structure, a dense k-mesh, and no spin unless it's Cr, Mn, Fe, Co or Ni. Atoms keep their numbers in the clean stack. The near atoms' places count from the defect's centre, with z across the layers. Each is at its periodic image nearest that, so a bond may cross the cell's edge. An IAO charge is an atom's charge in our DFT code's intrinsic atomic orbitals. A distortion includes any shift of whole layers against each other, which so small a cell can exaggerate.", "the_site_in_the_clean_stack_in_HSE06": {"atoms": [{"atom": "Si25", "bonds_angstrom": ["Si 2.334", "Si 2.339", "Si 2.340", "Si 2.342"], "bond_angles_degrees": [106.7, 106.8, 109.1, 109.8, 110.9, 113.5], "iao_charge": 0.0}], "distances_between_its_neighbours_angstrom": [3.75, 3.76, 3.81, 3.82, 3.85, 3.92]}, "band_edges_eV": {"HSE06": {"Si": {"valence": 0.0, "conduction": 1.13}, "amorphous HfSiO₄": {"valence": -3.29, "conduction": 2.61}}, "HISS": {"Si": {"valence": 0.0, "conduction": 1.41}, "amorphous HfSiO₄": {"valence": -3.73, "conduction": 3.01}}, "TASK": {"Si": {"valence": 0.0, "conduction": 1.0}, "amorphous HfSiO₄": {"valence": -3.04, "conduction": 2.68}}, "r²SCAN": {"Si": {"valence": 0.0, "conduction": 0.76}, "amorphous HfSiO₄": {"valence": -2.75, "conduction": 2.0}}, "G₀W₀ from HSE06, in the bulk crystal, on HSE06's scale, with no like correction to the defect's levels": {"known_error": "G₀W₀'s edges aren't shown to be better than the hybrids'. It has no vertex terms or vibrations, its gap of Si is 1.41 eV, or 26% over the 1.12 measured at room temperature, and a start from r²SCAN made seven crystals' gaps 6 to 15% narrower.", "Si": {"valence": -0.55, "conduction": 0.86}}}, "lowest held charges as the Fermi level rises through the gap of Si": {"HSE06": ["0", "−1"], "HISS": ["+1", "0", "−1"], "TASK": ["0", "−1"], "r²SCAN": ["0", "−1"]}, "charge_transition_levels": [{"charges": "+2/+1", "eV": {"HSE06": -0.26, "HISS": -0.17, "TASK": -0.46, "r²SCAN": -0.26}, "against Si": {"under the valence edge": ["HSE06", "HISS", "TASK", "r²SCAN"]}, "in_HSE06": {"both_charges_can_be_the_lowest": true, "mass_weighted_distortion_angstrom_root_u": 2.6, "from the edges of Si, eV": {"over_valence": -0.26, "under_conduction": 1.38}, "from the edges of amorphous HfSiO₄, eV": {"over_valence": 3.03, "under_conduction": 2.87}, "at the fixed atoms of charge +2": {"vertical_level_eV": -0.05, "relaxation_energy_eV": 0.2}, "eV in a cell of twice the area": -0.25}}, {"charges": "+1/0", "eV": {"HSE06": -0.24, "HISS": 0.01, "r²SCAN": -0.27}, "against Si": {"under the valence edge": ["HSE06", "TASK", "r²SCAN"], "in the gap": ["HISS"]}, "in_HSE06": {"both_charges_can_be_the_lowest": true, "mass_weighted_distortion_angstrom_root_u": 5.8, "from the edges of Si, eV": {"over_valence": -0.24, "under_conduction": 1.36}, "from the edges of amorphous HfSiO₄, eV": {"over_valence": 3.05, "under_conduction": 2.85}, "at the fixed atoms of charge +1": {"vertical_level_eV": 0.23, "relaxation_energy_eV": 0.47}, "eV in a cell of twice the area": -0.28}}, {"charges": "0/−1", "eV": {"HSE06": 1.0, "HISS": 1.23, "TASK": 0.89, "r²SCAN": 0.72}, "against Si": {"in the gap": ["HSE06", "HISS", "TASK", "r²SCAN"]}, "in_HSE06": {"both_charges_can_be_the_lowest": true, "mass_weighted_distortion_angstrom_root_u": 3.6, "from the edges of Si, eV": {"over_valence": 1.0, "under_conduction": 0.12}, "from the edges of amorphous HfSiO₄, eV": {"over_valence": 4.29, "under_conduction": 1.61}, "at the fixed atoms of charge 0": {"vertical_level_eV": 1.25, "relaxation_energy_eV": 0.25}, "at the fixed atoms of charge −1": {"vertical_level_eV": 0.73, "relaxation_energy_eV": 0.27}, "eV in a cell of twice the area": 1.01}}, {"charges": "−1/−2", "eV": {"r²SCAN": 1.09}, "against Si": {"over the conduction edge": ["HSE06", "HISS", "TASK", "r²SCAN"]}, "in_HSE06": {"both_charges_can_be_the_lowest": true, "mass_weighted_distortion_angstrom_root_u": 5.0, "note": "The two charges differ in their bonds, so the distortion and any relaxation energy include that rebonding, which may have a barrier.", "from the edges of Si, eV": {"under_conduction": -0.22}, "from the edges of amorphous HfSiO₄, eV": {"over_valence": 4.64, "under_conduction": 1.26}, "at the fixed atoms of charge −1": {"vertical_level_eV": 1.54, "relaxation_energy_eV": 0.19}, "at the fixed atoms of charge −2": {"vertical_level_eV": 0.98}, "eV in a cell of twice the area": 0.64}}], "U = E(q+1) + E(q−1) − 2E(q), in eV, by q": {"+1": {"HSE06": 0.02, "HISS": 0.18, "TASK": -0.03, "r²SCAN": -0.01}, "0": {"HISS": 1.22, "TASK": 1.38, "r²SCAN": 1.0}}, "charge_states": [{"charge": "+2", "formation_energy_eV": {"HSE06": 3.74, "HISS": 3.96, "r²SCAN": 3.72}, "in_HSE06": {"net_spin_moment_mu_B": 0, "atoms": [{"atom": "Si17", "bonds_angstrom": {"Si30": 2.396, "Si9": 2.404, "Si14": 2.429}, "bond_angles_degrees": [93.9, 97.2, 109.1], "iao_charge": -0.04, "iao_charge_in_the_clean_stack": -0.01}, {"atom": "Si34", "bonds_angstrom": {"Si42": 2.311, "Si26": 2.323, "Si41": 2.332}, "bond_angles_degrees": [114.4, 116.7, 117.0], "iao_charge": 0.14, "iao_charge_in_the_clean_stack": 0.0}, {"atom": "Si20", "bonds_angstrom": {"Si11": 2.27, "Si28": 2.287, "Si10": 2.319}, "bond_angles_degrees": [112.7, 116.3, 118.9], "iao_charge": 0.16, "iao_charge_in_the_clean_stack": 0.0}, {"atom": "Si35", "bonds_angstrom": {"Si46": 2.372, "Si32": 2.39, "Si43": 2.474}, "bond_angles_degrees": [99.8, 101.0, 108.6], "iao_charge": -0.03, "iao_charge_in_the_clean_stack": 0.0}], "distances_across_the_defect_angstrom": {"Si17–Si35": 2.78, "Si17–Si34": 3.88, "Si17–Si20": 3.92, "Si20–Si35": 3.95, "Si34–Si35": 3.98, "Si34–Si20": 4.26}, "largest_move_of_a_host_atom_angstrom": {"within 5 Å": 0.52, "beyond": 0.44}, "localised_orbitals": [{"eV": -0.07, "spin": "both", "filling": 0.0, "share_on_the_near_atoms": 0.6, "largest_shares": {"Si20": 0.19, "Si34": 0.14, "Si17": 0.04, "Si31": 0.04}}, {"eV": 0.3, "spin": "both", "filling": 0.0, "share_on_the_near_atoms": 0.62, "largest_shares": {"Si34": 0.23, "Si20": 0.17}}, {"eV": 0.8, "spin": "both", "filling": 0.0, "share_on_the_near_atoms": 0.61, "largest_shares": {"Si35": 0.17, "Si17": 0.15, "Si9": 0.07, "Si43": 0.06}}], "included_correction_for_periodic_images_eV": 0.13, "near_atoms_angstrom": {"Si17": [-1.37, -0.9, -1.01], "Si35": [-1.4, 1.05, 0.97], "Si34": [1.56, -1.57, 1.44], "Si20": [1.67, 1.53, -1.47], "Si9": [-0.07, -2.44, -2.32], "Si43": [-0.05, 2.51, 2.45], "Si11": [0.01, 2.61, -2.59], "Si46": [-2.72, -0.05, 2.6], "Si30": [-2.72, -2.62, -0.04], "Si42": [2.77, 0.01, 2.61], "Si41": [-0.03, -2.78, 2.64], "Si32": [-2.76, 2.66, -0.15], "Si14": [-2.58, 0.12, -2.85], "Si26": [2.79, -2.74, -0.14], "Si28": [2.81, 2.76, 0.08], "Si10": [2.84, 0.05, -2.81], "Si2": [1.18, -1.21, -3.84]}}, "change of HSE06's formation energy in a cell of twice the area, eV": -0.02, "higher_forms_without_the_electronic_search": {"r²SCAN": [{"eV_higher": 0.6, "net_spin_moment_mu_B": 0, "new_bonds_angstrom": {"Si20–O116": 1.91}, "broken_bonds_angstrom": {"O130–Hf208": 2.83}}, {"eV_higher": 0.74, "net_spin_moment_mu_B": 0, "new_bonds_angstrom": {"Si17–O118": 1.92}}]}}, {"charge": "+1", "formation_energy_eV": {"HSE06": 3.49, "HISS": 3.79, "r²SCAN": 3.46}, "in_HSE06": {"net_spin_moment_mu_B": 1, "atoms": [{"atom": "Si17", "bonds_angstrom": {"Si30": 2.385, "Si9": 2.41, "Si14": 2.43}, "bond_angles_degrees": [93.9, 97.0, 109.3], "iao_charge": -0.03, "iao_charge_in_the_clean_stack": -0.01}, {"atom": "Si34", "bonds_angstrom": {"Si42": 2.316, "Si26": 2.326, "Si41": 2.355}, "bond_angles_degrees": [114.3, 114.5, 114.8], "iao_charge": 0.13, "iao_charge_in_the_clean_stack": 0.0}, {"atom": "Si20", "bonds_angstrom": {"Si28": 2.301, "Si11": 2.324, "Si10": 2.343}, "bond_angles_degrees": [106.0, 108.0, 113.2], "iao_charge": -0.04, "iao_charge_in_the_clean_stack": 0.0}, {"atom": "Si35", "bonds_angstrom": {"Si46": 2.368, "Si32": 2.393, "Si43": 2.485}, "bond_angles_degrees": [99.6, 100.3, 108.3], "iao_charge": -0.01, "iao_charge_in_the_clean_stack": 0.0}], "distances_across_the_defect_angstrom": {"Si17–Si35": 2.75, "Si17–Si20": 3.68, "Si20–Si35": 3.7, "Si17–Si34": 3.81, "Si34–Si20": 3.83, "Si34–Si35": 3.91}, "largest_move_of_a_host_atom_angstrom": {"within 5 Å": 0.52, "beyond": 0.43}, "hirshfeld_spins": {"Si20": 0.36}, "hyperfine_couplings_MHz": [{"atom": "Si20", "isotope": "Si-29", "isotropic": -204.2, "principal_values": [-295.0, -159.7, -157.9]}, {"atom": "Si17", "isotope": "Si-29", "isotropic": -74.3, "principal_values": [-84.5, -70.5, -67.8]}, {"atom": "Si31", "isotope": "Si-29", "isotropic": -53.4, "principal_values": [-59.7, -52.1, -48.5]}, {"atom": "Si28", "isotope": "Si-29", "isotropic": -8.3, "principal_values": [-15.2, -5.7, -3.9]}], "localised_orbitals": [{"eV": 0.23, "spin": "down", "filling": 0.0, "share_on_the_near_atoms": 0.63, "largest_shares": {"Si34": 0.23, "Si20": 0.1, "Si17": 0.05}}, {"eV": 0.42, "spin": "up", "filling": 0.0, "share_on_the_near_atoms": 0.64, "largest_shares": {"Si20": 0.07}}, {"eV": 0.77, "spin": "down", "filling": 0.0, "share_on_the_near_atoms": 0.64, "largest_shares": {"Si20": 0.25, "Si34": 0.14, "Si11": 0.04}}], "included_correction_for_periodic_images_eV": 0.02, "near_atoms_angstrom": {"Si17": [-1.4, -0.91, -1.0], "Si35": [1.03, 0.95], "Si20": [1.53, 1.3, -1.27], "Si34": [1.54, -1.49], "Si9": [-0.08, -2.44, -2.31], "Si43": [-0.06, 2.51, 2.42], "Si11": [0.07, 2.57, -2.55], "Si46": [-2.74, -0.05, 2.59], "Si41": [-0.02, -2.74, 2.59], "Si30": [-2.74, -2.63, -0.05], "Si42": [2.78, 0.02, 2.6], "Si32": [-2.77, 2.66, -0.16], "Si14": [-2.6, 0.11, -2.85], "Si28": [2.79, 2.74, 0.01], "Si26": [2.79, -2.74, -0.16], "Si10": [2.81, 0.06, -2.79], "Si2": [1.18, -1.21, -3.83]}}, "change of HSE06's formation energy in a cell of twice the area, eV": -0.02, "higher_forms_without_the_electronic_search": {"r²SCAN": [{"eV_higher": 0.85, "net_spin_moment_mu_B": 1, "new_bonds_angstrom": {"Si17–O118": 1.94}}]}}, {"charge": "0", "formation_energy_eV": {"HSE06": 3.25, "HISS": 3.79, "r²SCAN": 3.19}, "in_HSE06": {"net_spin_moment_mu_B": 0, "atoms": [{"atom": "Si17", "bonds_angstrom": {"Si30": 2.371, "Si14": 2.412, "Si9": 2.425}, "bond_angles_degrees": [93.0, 97.3, 110.1], "iao_charge": -0.02, "iao_charge_in_the_clean_stack": -0.01}, {"atom": "Si34", "bonds_angstrom": {"Si42": 2.347, "Si26": 2.361, "Si41": 2.527}, "bond_angles_degrees": [99.4, 100.6, 108.2], "iao_charge": 0.01, "iao_charge_in_the_clean_stack": 0.0}, {"atom": "Si20", "bonds_angstrom": {"Si28": 2.332, "Si10": 2.376, "Si11": 2.442}, "bond_angles_degrees": [96.4, 97.9, 108.3], "iao_charge": -0.02, "iao_charge_in_the_clean_stack": 0.0}, {"atom": "Si35", "bonds_angstrom": {"Si46": 2.354, "Si32": 2.371, "Si43": 2.515}, "bond_angles_degrees": [99.0, 99.8, 109.2], "iao_charge": 0.0, "iao_charge_in_the_clean_stack": 0.0}], "distances_across_the_defect_angstrom": {"Si17–Si35": 2.72, "Si34–Si20": 2.78, "Si17–Si34": 3.52, "Si17–Si20": 3.54, "Si20–Si35": 3.55, "Si34–Si35": 3.61}, "largest_move_of_a_host_atom_angstrom": {"within 5 Å": 0.53, "beyond": 0.43}, "localised_orbitals": [{"eV": 1.21, "spin": "both", "filling": 0.0, "share_on_the_near_atoms": 0.6, "largest_shares": {"Si34": 0.18, "Si20": 0.14, "Si41": 0.07, "Si11": 0.05}}, {"eV": 1.37, "spin": "both", "filling": 0.0, "share_on_the_near_atoms": 0.56, "largest_shares": {"Si35": 0.15, "Si17": 0.12, "Si43": 0.06, "Si9": 0.06}}], "included_correction_for_periodic_images_eV": 0.0, "near_atoms_angstrom": {"Si17": [-1.48, -0.9, -1.0], "Si34": [1.47, -1.03, 0.93], "Si35": [-1.49, 1.03, 0.92], "Si20": [1.51, 0.99, -0.98], "Si9": [-0.11, -2.44, -2.28], "Si11": [0.12, 2.4, -2.41], "Si43": [-0.08, 2.51, 2.38], "Si41": [0.05, -2.53, 2.39], "Si42": [2.8, 0.02, 2.55], "Si46": [-2.77, -0.02, 2.59], "Si30": [-2.78, -2.65, -0.07], "Si28": [2.77, 2.69, 0.01], "Si26": [2.78, -2.68, -0.14], "Si32": [-2.81, 2.68, -0.16], "Si14": [-2.64, 0.1, -2.86], "Si10": [2.8, 0.03, -2.73], "Si2": [1.17, -3.79]}}, "change of HSE06's formation energy in a cell of twice the area, eV": -0.06}, {"charge": "−1", "formation_energy_eV": {"HSE06": 4.25, "HISS": 5.02, "r²SCAN": 3.91}, "in_HSE06": {"net_spin_moment_mu_B": 1, "atoms": [{"atom": "Si17", "bonds_angstrom": {"Si30": 2.385, "Si9": 2.419, "Si14": 2.432}, "bond_angles_degrees": [92.7, 97.1, 109.2], "iao_charge": 0.01, "iao_charge_in_the_clean_stack": -0.01}, {"atom": "Si34", "bonds_angstrom": {"Si42": 2.344, "Si26": 2.353, "Si41": 2.419}, "bond_angles_degrees": [103.2, 104.0, 105.2], "iao_charge": -0.12, "iao_charge_in_the_clean_stack": 0.0}, {"atom": "Si20", "bonds_angstrom": {"Si28": 2.325, "Si10": 2.38, "Si11": 2.391}, "bond_angles_degrees": [97.9, 99.1, 104.7], "iao_charge": -0.17, "iao_charge_in_the_clean_stack": 0.0}, {"atom": "Si35", "bonds_angstrom": {"Si46": 2.374, "Si32": 2.384, "Si43": 2.515}, "bond_angles_degrees": [97.9, 99.3, 108.0], "iao_charge": 0.04, "iao_charge_in_the_clean_stack": 0.0}], "distances_across_the_defect_angstrom": {"Si17–Si35": 2.64, "Si34–Si20": 3.12, "Si20–Si35": 3.42, "Si17–Si20": 3.44, "Si17–Si34": 3.48, "Si34–Si35": 3.56}, "largest_move_of_a_host_atom_angstrom": {"within 5 Å": 0.56, "beyond": 0.41}, "hirshfeld_spins": {"Si34": 0.27, "Si20": 0.16, "Si41": 0.07, "Si11": 0.06}, "hyperfine_couplings_MHz": [{"atom": "Si34", "isotope": "Si-29", "isotropic": -442.4, "principal_values": [-502.5, -414.7, -409.9]}, {"atom": "Si20", "isotope": "Si-29", "isotropic": -376.9, "principal_values": [-406.9, -364.1, -359.9]}, {"atom": "Si41", "isotope": "Si-29", "isotropic": -75.0, "principal_values": [-86.6, -71.0, -67.5]}, {"atom": "Si50", "isotope": "Si-29", "isotropic": -43.7, "principal_values": [-53.6, -39.5, -38.2]}], "localised_orbitals": [{"eV": 0.13, "spin": "up", "filling": 1.0, "share_on_the_near_atoms": 0.47, "largest_shares": {"Si20": 0.07, "Si34": 0.05, "Si17": 0.05, "Si35": 0.04}}, {"eV": 0.25, "spin": "down", "filling": 1.0, "share_on_the_near_atoms": 0.56, "largest_shares": {"Si20": 0.12, "Si34": 0.08, "Si17": 0.05, "Si35": 0.04}}, {"eV": 0.78, "spin": "up", "filling": 1.0, "share_on_the_near_atoms": 0.65, "largest_shares": {"Si34": 0.2, "Si20": 0.17, "Si41": 0.06, "Si11": 0.06}}, {"eV": 1.53, "spin": "down", "filling": 0.0, "share_on_the_near_atoms": 0.56, "largest_shares": {"Si34": 0.18, "Si20": 0.11, "Si41": 0.06, "Si11": 0.04}}, {"spin": "up", "filling": 0.0, "share_on_the_near_atoms": 0.43, "largest_shares": {"Si35": 0.12, "Si17": 0.09, "Si43": 0.06, "Si51": 0.04}}, {"eV": 1.74, "spin": "down", "filling": 0.0, "share_on_the_near_atoms": 0.39, "largest_shares": {"Si35": 0.11, "Si17": 0.07, "Si43": 0.05, "Si51": 0.04}}], "included_correction_for_periodic_images_eV": 0.06, "near_atoms_angstrom": {"Si17": [-1.44, -0.87, -0.98], "Si35": [-1.44, 1.0, 0.88], "Si20": [1.38, 1.09, -1.05], "Si34": [-1.2, 1.07], "Si9": [-0.09, -2.41, -2.28], "Si43": [-0.06, 2.48, 2.37], "Si11": [0.11, 2.53, -2.47], "Si41": [0.06, -2.66, 2.51], "Si42": [2.76, -0.05, 2.54], "Si46": [-2.74, -0.04, 2.57], "Si30": [-2.76, -2.63, -0.06], "Si28": [2.74, 2.69, -0.04], "Si26": [2.76, -2.69, -0.09], "Si32": [-2.79, 2.66, -0.17], "Si10": [2.76, 0.1, -2.72], "Si14": [-2.64, 0.13, -2.85], "Si2": [1.17, -1.19, -3.79]}}, "change of HSE06's formation energy in a cell of twice the area, eV": -0.05, "higher_forms_without_the_electronic_search": {"r²SCAN": [{"eV_higher": 0.14, "net_spin_moment_mu_B": 1}]}}, {"charge": "−2", "formation_energy_eV": {"HSE06": 5.6, "HISS": 6.73, "r²SCAN": 5.0}, "in_HSE06": {"net_spin_moment_mu_B": 0, "atoms": [{"atom": "Si17", "bonds_angstrom": {"Si30": 2.369, "Si9": 2.393, "Si14": 2.441, "Si35": 2.559}, "bond_angles_degrees": [94.3, 98.4, 104.3, 109.8, 110.3, 138.0], "iao_charge": -0.03, "iao_charge_in_the_clean_stack": -0.01}, {"atom": "Si34", "bonds_angstrom": {"Si42": 2.353, "Si41": 2.355, "Si26": 2.368}, "bond_angles_degrees": [100.3, 102.7, 104.8], "iao_charge": -0.28, "iao_charge_in_the_clean_stack": 0.0}, {"atom": "Si20", "bonds_angstrom": {"Si28": 2.328, "Si11": 2.35, "Si10": 2.437}, "bond_angles_degrees": [96.6, 98.5, 103.7], "iao_charge": -0.15, "iao_charge_in_the_clean_stack": 0.0}, {"atom": "Si35", "bonds_angstrom": {"Si32": 2.448, "Si46": 2.507, "Si43": 2.556, "Si17": 2.559}, "bond_angles_degrees": [90.0, 95.5, 96.2, 96.8, 100.4, 162.1], "iao_charge": 0.1, "iao_charge_in_the_clean_stack": 0.0}], "distances_across_the_defect_angstrom": {"Si17–Si35": 2.56, "Si20–Si35": 2.78, "Si34–Si35": 3.24, "Si34–Si20": 3.33, "Si17–Si20": 3.41, "Si17–Si34": 3.48}, "new_bonds_angstrom": {"Si17–Si35": 2.56}, "largest_move_of_a_host_atom_angstrom": {"within 5 Å": 0.82, "beyond": 0.32}, "localised_orbitals": [{"eV": 0.67, "spin": "both", "filling": 1.0, "share_on_the_near_atoms": 0.61, "largest_shares": {"Si20": 0.11, "Si17": 0.1, "Si43": 0.06, "Si34": 0.05}}, {"eV": 1.02, "spin": "both", "filling": 1.0, "share_on_the_near_atoms": 0.66, "largest_shares": {"Si34": 0.26, "Si20": 0.09, "Si41": 0.05, "Si35": 0.04}}], "included_correction_for_periodic_images_eV": 0.18, "near_atoms_angstrom": {"Si35": [-1.1, 0.95, 0.66], "Si20": [1.13, 1.29, -0.97], "Si17": [-1.46, -0.94, -1.04], "Si34": [1.22, -1.26, 1.16], "Si9": [-0.12, -2.44, -2.33], "Si43": [-0.02, 2.49, 2.38], "Si46": [-2.57, -0.01, 2.45], "Si10": [2.59, 0.16, -2.56], "Si11": [0.03, 2.65, -2.54], "Si42": [2.73, -0.12, 2.55], "Si32": [-2.69, 2.61, -0.18], "Si41": [0.09, -2.75, 2.59], "Si26": [2.71, -2.69, -0.01], "Si28": [2.7, 2.72, -0.01], "Si30": [-2.77, -2.65, -0.06], "Si14": [-2.67, 0.13, -2.87], "Si2": [1.13, -1.14, -3.77]}}, "change of HSE06's formation energy in a cell of twice the area, eV": -0.76, "higher_forms_without_the_electronic_search": {"r²SCAN": [{"eV_higher": 0.07, "net_spin_moment_mu_B": 0, "new_bonds_angstrom": {"Si17–Si34": 2.61, "Si20–Si34": 2.56}, "broken_bonds_angstrom": {"Si34–Si41": 2.66}}]}}], "charges_tried_and_not_held": {"r²SCAN": {"+4": "a hole lay in the stack's own filled states, wholly or in part", "+3": "a hole lay in the stack's own filled states, wholly or in part", "−3": "an electron lay in the stack's own empty states, wholly or in part", "−4": "an electron lay in the stack's own empty states, wholly or in part"}}, "agreement_of_the_functionals": {"formation_energies_of_one_sign": "5 of 5"}, "run_times": ["r²SCAN relaxation in our DFT code (234 atoms): 97 s on 16 vCPUs (AMD EPYC).", "search of the defect's forms with the learned potential PET-MAD, 2 runs (233 atoms): 400 to 497 s each on 16 vCPUs (AMD EPYC).", "r²SCAN single point with a search for lower states in our DFT code (234 atoms): 191 s on 16 vCPUs (AMD EPYC).", "r²SCAN rough single points on the proposed forms in our DFT code, 5 runs (233 atoms): 112 to 159 s each on 16 vCPUs (AMD EPYC 9755, Intel Xeon 6975P-C).", "r²SCAN relaxation in our DFT code, 58 runs (233 to 234 atoms): 12 to 40 s each on one H100.", "relaxations with a learned potential, and not DFT, 10 runs (233 atoms): 4 to 14 s each on one shared H100.", "r²SCAN single point with a search for lower states in our DFT code, 7 runs (233 atoms): 15 to 38 s each on one H100.", "HSE06 relaxation in our DFT code (234 atoms): 419 s on 16 vCPUs (AMD EPYC).", "HSE06 single point with a search for lower states in our DFT code (234 atoms): 46 s on one H200.", "HSE06 relaxation in our DFT code, 11 runs (233 to 467 atoms): 18 to 120 s each on one H100.", "HSE06 single point with a search for lower states in our DFT code, 11 runs (233 atoms): 42 to 67 s each on one H100.", "HISS single point with a search for lower states in our DFT code, 6 runs (233 to 234 atoms): 60 to 94 s each on one H100.", "TASK single point with a search for lower states in our DFT code, 5 runs (233 atoms): 14 to 25 s each on one H100.", "TASK single point with a search for lower states in our DFT code (234 atoms): 209 s on 16 vCPUs (AMD EPYC).", "HSE06 relaxation in our DFT code (468 atoms): 43 s on one H200."]}